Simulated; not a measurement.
{"formula": "Mg3ZnO4", "space_group": "Pmmm", "property": "band gap", "method": {"name": "HSE06, without phonons or spin–orbit coupling, but for the values that name the coupling", "program": "dft"}, "notes": ["HSE06's band edges were sought on its k-mesh, at points where the ground state's bands lie at or near their edges, and where its own levels pointed to a narrower gap. So a place that symmetry doesn't fix is usually taken from those bands, and is only rough.", "Coordinates of k are in the reciprocal axes of the conventional cell."], "values": {"band_gap_eV": 4.88, "gap_type": "indirect", "valence_top_at": "near k = (0.18, 0.5, 0.5)", "conduction_bottom_at": "Γ", "least_direct_gap_eV": 5.41, "least_direct_gap_at": "Γ", "band_gap_with_spin_orbit_eV": 4.88}, "structure": {"cell": {"a": 2.988, "b": 4.219, "c": 5.968}, "sites": [["Mg", "1a", 0, 0, 0], ["Mg", "2t", 0.5, 0.5, 0.2501], ["Zn", "1c", 0, 0, 0.5], ["O", "1e", 0, 0.5, 0], ["O", "1g", 0, 0.5, 0.5], ["O", "2s", 0.5, 0, 0.2447]], "relaxed_in": "r²SCAN", "starting_structure": "a calculated one from the Alexandria database"}, "ground_state": {"method": "r²SCAN", "program": "dft", "energy_above_hull_meV_per_atom": 23, "band_gap_eV": 3.76, "magnetic_order": "none"}, "notes_on_the_results": {"notes": ["Spin–orbit coupling doesn't change the gap in r²SCAN on this structure, and so is taken not to change HSE06's."], "on_the_method": {"known_error": "In our tests on crystals other than halides to which it gave 4 to 6 eV, HSE06 missed 14 measured band gaps by 0.4 eV on average, nearly always too narrow, and 28 edges of absorption by as much, either way."}}, "run_times": {"this_property": ["HSE06 single point with band energies (8 atoms, 108 k-points, bands at 7 k-points): 12 s on 16 vCPUs (AMD EPYC).", "r²SCAN+SOC single point with band energies (8 atoms, 120 k-points, with a search for the band edges over many further k-points): 6 s on 16 vCPUs (AMD EPYC).", "Together these used 4.8 vCPU-minutes.", "Of these, the runs added for a study of the band edges with spin–orbit coupling (methods run: r²SCAN+SOC) used 96 vCPU-seconds.", "A calculation may also rest on runs that weren't added for it."]}}